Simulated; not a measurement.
{"film": "amorphous In–Ga–Zn oxide (In:Ga:Zn = 3:1:1)", "atoms_in_a_cell": {"In": 42, "Ga": 14, "Zn": 14, "O": 98}, "method": "Plane-wave PAW calculations in our DFT code, on periodic amorphous cells of about 72 metal atoms, which a learned potential quenched and r²SCAN relaxed. The other methods are single points there, and the nuclei are at rest. DD-PBE0 has 1/ε∞ of exact exchange, and HISS is a double range-separated hybrid. DD-RSH-CAM has Thomas and Fermi's range here, counting the d shells, which isn't fitted to ε(q) as the published method's is. In the gaps that share is 0.26 and that range 1.28 Å⁻¹, while for ε∞ DD-PBE0's share is 1.11 over r²SCAN's ε∞ of the cell. The structures are from the one k-point (¼, ¼, ¼), and the levels and masses from a 2×2×2 mesh that includes Γ. Permittivities are by perturbation theory, with the field on a shifted 2×2×2 mesh. The middle of the smooth cutoff is at 540 eV, or 510 in the hybrids and 570 in TASK, and the ageing's trials were at 330.", "film's_making": "The film is modelled by 8 cubic, periodic and stoichiometric cells of 168 atoms, with no surface and no hydrogen of their own. A learned potential cooled each from a melt, at 10 K/ps from 1,900 to 700 K, at no pressure. r²SCAN relaxed the cells to zero pressure, though a cube keeps a shear stress of about 1 GPa, and aged them: it put a vacancy (neutral, and +2) or a proton at each O, or a hydride beside each metal atom, relaxed, undid that and relaxed again, and kept any form that was over 0.04 eV lower with no O–O or metal–metal bond. A wider search can still find lower ones. A sputtered or ALD film isn't made so, and its structure may differ.", "definitions": "The gap is from the highest filled level to the lowest empty one. The former is a localised tail state, so it isn't a Tauc gap. An edge's zero is the electrostatic potential within 0.5 Å of the O nuclei, less the free atom's, as a mean. It depends on the PAW datasets, so only changes between films in one method mean anything. Those aren't band offsets, since the zero moves with O's neighbours, as a core level does. The mass is the mean of three at the conduction band's minimum, with no carriers. The ions' part is harmonic and at fixed strain, and one soft mode can raise it greatly, so a film's is its cells' median. A metal atom is bonded to each O within 2.65 Å for In, 2.4 for Ga and 2.5 for Zn. The number of atoms that a state is spread over is the inverse of the sum of their shares' squares. Bragg strength is the mean of the three largest |⟨exp(ik·r)⟩|², and crystal-like atoms are counted by Steinhardt's q₆, each for the more ordered of the cations and the anions. A cell that passed 0.35 or 25% was dropped.", "known_errors": "In one cell of InGaZnO₄, Γ alone gave gaps within 0.05 eV (1.1%) of this mesh's in r²SCAN, TASK, HSE06, PBE0, DD-RSH-CAM and G₀W₀, and finer meshes raised r²SCAN's ε∞ by 0.4%. G₀W₀'s gap there, at Γ, was 21% wider from HSE06 than from r²SCAN. Before any ageing, eight cells of InGaZnO₄ that were three times as large had mean gaps at Γ 11 ± 4% narrower in r²SCAN and 7 ± 2% in HSE06 than eight of this size (with standard errors). So the gap isn't converged in size, probably since a larger cell holds a deeper tail state. In r²SCAN those cells were 1.3 ± 0.8% denser, and their mean bonds 0.1 to 0.2% longer. For ten cells drawn at random across the films, r²SCAN in VASP (at 600 eV, with its own PAW datasets) gave gaps at Γ 1.2 to 2.7% narrower than our DFT code's, and pressures of 0.8 to 1.1 GPa, which our DFT code's stiffnesses turn into 0.8 to 1.2% more volume. With harder datasets, at 750 eV and Γ alone, one of them had −0.6 GPa.", "lab_check": "Against measured films, r²SCAN's densities of InGaZnO₄, In₂O₃ and Ga₂O₃ were 2.3% off and the peaks of six bond lengths 0.9% (root mean squares), within our bars of 5 and 2%. Ten measured gaps, of eight compositions from In:Ga:Zn 1:0:1 to Ga₂O₃, were compared with the nearest of ours. On average HSE06's were 21% too narrow, which misses our bar of 15%, r²SCAN's 56%, TASK's 25% and those of G₀W₀ on r²SCAN 6%, while HISS's were 8% too wide, DD-PBE0's 9% and DD-RSH-CAM's 34%. A measured gap is an extrapolated onset, which leaves out the tail states that set these. HSE06's changes with composition were off by 18% of the measured changes (0.14 eV), within our bar of 50%. With no bar set, for InGaZnO₄ and Ga₂O₃ the root of DD-PBE0's ε∞ was 3 to 5% under the refractive index at 620 to 980 nm, and that ε∞ with the ions' part was 1 and 10% over the static permittivity. The masses and edges weren't checked.", "cell": 5, "structure_in_r²SCAN": {"cube's_side_Å": 13.0672, "positions_Å": ["In 7.380 3.517 10.354", "In 7.584 3.580 4.887", "In 12.503 12.717 7.689", "In 0.516 11.112 11.550", "In 9.813 8.157 3.970", "In 1.383 5.060 6.161", "In 2.865 3.998 1.623", "In 12.524 9.774 8.887", "In 8.502 6.606 10.714", "In 2.477 0.620 6.644", "In 2.355 10.335 7.172", "In 10.526 9.143 11.821", "In 3.047 8.392 10.974", "In 12.745 6.745 11.361", "In 1.971 1.413 12.726", "In 7.936 6.606 7.418", "In 2.468 1.145 3.359", "In 0.866 3.945 10.177", "In 2.495 7.131 1.035", "In 0.115 6.149 3.075", "In 3.066 7.803 4.628", "In 4.364 11.373 4.910", "In 4.271 1.492 9.901", "In 5.296 6.578 12.404", "In 11.156 5.049 5.508", "In 6.932 9.479 11.508", "In 11.880 1.193 12.095", "In 6.862 6.803 4.191", "In 4.006 11.501 11.101", "In 7.974 8.128 1.286", "In 7.473 0.878 2.157", "In 11.659 6.264 8.459", "In 4.787 5.826 6.578", "In 7.229 4.741 1.638", "In 12.863 2.395 4.492", "In 10.236 1.331 5.834", "In 6.989 0.247 10.652", "In 9.086 2.841 12.992", "In 9.716 11.253 1.505", "In 10.534 11.017 5.881", "In 0.375 12.223 1.665", "In 4.641 9.524 1.306", "Ga 6.633 1.920 7.291", "Ga 5.063 8.895 8.647", "Ga 10.887 1.115 2.232", "Ga 5.522 5.966 9.585", "Ga 6.749 10.581 3.140", "Ga 10.139 5.208 2.712", "Ga 3.861 4.222 11.701", "Ga 3.276 3.644 7.973", "Ga 9.454 11.763 10.938", "Ga 5.436 1.988 0.200", "Ga 9.602 9.255 8.470", "Ga 12.533 3.785 0.455", "Ga 0.029 8.653 0.331", "Ga 10.508 4.251 10.601", "Zn 1.197 0.559 9.853", "Zn 12.379 2.632 7.970", "Zn 1.188 9.247 3.123", "Zn 12.700 8.195 5.909", "Zn 4.220 12.426 1.425", "Zn 0.296 12.178 4.668", "Zn 7.311 12.988 5.109", "Zn 9.842 1.261 9.508", "Zn 4.296 3.025 4.853", "Zn 9.342 3.807 7.690", "Zn 5.456 11.896 7.912", "Zn 8.387 12.166 7.620", "Zn 1.803 7.446 8.166", "Zn 7.224 9.614 6.184", "O 4.206 11.154 0.026", "O 8.685 8.220 12.190", "O 6.485 4.762 3.513", "O 5.185 12.545 9.709", "O 11.178 6.491 3.853", "O 9.797 10.124 10.087", "O 5.560 0.691 1.469", "O 0.166 4.517 4.512", "O 5.844 2.799 5.910", "O 11.909 4.908 1.821", "O 6.683 0.081 7.014", "O 1.130 11.978 6.482", "O 0.523 1.998 11.062", "O 10.723 6.163 10.424", "O 11.611 7.717 12.866", "O 3.155 8.555 2.538", "O 0.235 10.421 0.451", "O 9.517 4.416 4.347", "O 2.652 6.726 6.566", "O 10.905 1.899 3.868", "O 0.191 4.835 12.002", "O 6.512 7.326 10.892", "O 11.991 4.095 9.263", "O 11.166 8.304 8.167", "O 9.210 4.252 1.454", "O 9.921 5.556 7.261", "O 1.488 4.126 8.100", "O 8.827 10.284 7.137", "O 1.360 7.735 12.329", "O 0.422 0.688 3.292", "O 12.489 9.350 10.900", "O 9.119 12.607 5.814", "O 8.482 7.879 8.935", "O 0.322 11.830 9.552", "O 0.515 6.668 9.442", "O 6.619 6.505 0.883", "O 4.677 4.746 8.392", "O 12.618 6.237 6.572", "O 3.923 6.518 10.588", "O 5.663 7.229 8.096", "O 7.634 1.511 4.080", "O 11.210 9.253 5.061", "O 11.319 12.374 2.148", "O 11.911 1.982 0.978", "O 4.899 6.971 4.849", "O 3.985 8.137 12.940", "O 11.035 3.229 12.067", "O 2.323 10.312 10.954", "O 9.439 3.179 9.450", "O 6.752 8.749 3.063", "O 10.677 0.131 10.884", "O 1.681 2.031 5.282", "O 10.970 1.140 7.913", "O 3.682 0.229 4.750", "O 2.791 0.322 10.992", "O 0.529 7.872 1.875", "O 8.190 1.824 11.405", "O 0.724 9.029 7.390", "O 0.936 7.754 4.461", "O 8.600 12.790 9.372", "O 6.364 2.095 9.107", "O 8.158 7.990 5.509", "O 7.646 11.481 11.489", "O 6.936 5.473 6.038", "O 9.296 1.098 1.216", "O 6.943 2.870 0.782", "O 3.177 8.859 8.633", "O 11.773 12.757 5.590", "O 11.625 3.070 6.205", "O 5.630 4.584 11.249", "O 0.978 11.066 3.295", "O 7.930 11.827 2.458", "O 3.599 5.375 0.111", "O 8.702 6.682 2.786", "O 3.672 2.822 3.088", "O 8.758 4.665 11.588", "O 3.372 4.199 6.088", "O 4.935 11.073 2.793", "O 0.369 12.928 12.693", "O 3.221 9.736 5.368", "O 9.563 9.296 2.191", "O 5.451 1.293 11.607", "O 11.306 11.038 7.810", "O 8.436 2.498 6.653", "O 6.548 11.124 4.946", "O 6.569 9.461 0.476", "O 0.780 1.255 8.091", "O 5.921 10.049 7.543", "O 5.098 9.632 10.412", "O 2.126 5.703 2.516", "O 7.376 5.331 9.184", "O 3.651 1.835 7.954", "O 10.207 11.040 12.596", "O 3.772 2.777 13.047", "O 1.202 3.061 0.810", "O 2.981 3.375 10.351", "O 3.726 11.927 7.090", "O 2.465 0.229 1.425"], "greatest_shear_stress_from_being_held_cubic_GPa": 1.7}, "network_in_r²SCAN": {"percent_of_atoms_by_their_number_of_bonds": {"In": {"4": 5, "5": 45, "6": 50}, "Ga": {"4": 64, "5": 29, "6": 7}, "Zn": {"3": 14, "4": 86}, "O": {"3": 48, "4": 52}}, "bonds'_quartiles_Å": {"In–O": [2.102, 2.163, 2.23], "Ga–O": [1.844, 1.886, 1.964], "Zn–O": [1.93, 1.973, 2.015]}, "percent_of_linked_polyhedra_that_share": {"a corner": 76, "an edge": 24, "a face": 1}, "radius_of_a_cell's_widest_void_to_the_nuclei_Å": 2.5, "Bragg_strength": 0.15, "percent_of_crystal-like_atoms": 2, "mean_Bader_charges_e": {"In": 1.94, "Ga": 1.94, "Zn": 1.3, "O": -1.29}}, "edge_states_in_HSE06": {"highest_filled": {"atoms_that_it_is_spread_over": 12, "percent_on": {"In": 3, "Ga": 0, "Zn": 13, "O": 84}}, "lowest_empty": {"atoms_that_it_is_spread_over": 153, "percent_on": {"In": 34, "Ga": 7, "Zn": 8, "O": 51}}}, "warnings_on_these_values": ["permittivities: soft_polar_mode"], "values": {"gap, in eV": {"r²SCAN": 1.24, "TASK": 2.19, "HSE06": 2.33, "HISS": 3.23, "DD-PBE0": 3.11, "DD-RSH-CAM": 3.91, "G₀W₀ on r²SCAN": 2.71}, "valence edge against a reference at the O atoms, in eV": {"r²SCAN": -10.31, "TASK": -10.82, "HSE06": -11.12, "HISS": -12.14, "DD-PBE0": -11.6, "DD-RSH-CAM": -12.43}, "conduction edge against a reference at the O atoms, in eV": {"r²SCAN": -9.07, "TASK": -8.63, "HSE06": -8.79, "HISS": -8.91, "DD-PBE0": -8.49, "DD-RSH-CAM": -8.52}, "electron's effective mass, in m₀": {"r²SCAN": 0.217, "TASK": 0.271, "HSE06": 0.242}, "optical permittivity ε∞": {"r²SCAN": 4.19, "DD-PBE0": 3.78}, "ions' part of the static permittivity": {"r²SCAN": 9.8}, "density, in g/cm³": {"r²SCAN": 6.16}, "mean In–O bond, in Å": {"r²SCAN": 2.172}, "mean Ga–O bond, in Å": {"r²SCAN": 1.908}, "mean Zn–O bond, in Å": {"r²SCAN": 1.974}, "mean number of bonds of In": {"r²SCAN": 5.45}, "mean number of bonds of Ga": {"r²SCAN": 4.43}, "mean number of bonds of Zn": {"r²SCAN": 3.86}, "mean number of bonds of O": {"r²SCAN": 3.52}}, "ageing_in_r²SCAN": {"trials": 366, "of_which_lowered_the_cell": 2, "lower_forms_taken": 1, "each_cell's_fall_in_energy_eV": [0.06], "like_trials_afterwards_at_random_sites": 24, "falls_of_over_0.04_eV_in_those": []}, "note_on_the_runs": "A run of the ageing, or of its test, holds dozens to hundreds of relaxations, of which only the longest gives the steps and atoms below. A figure in a warning there is one run's.", "run_times": ["anneals by molecular dynamics, and relaxations with a learned potential, and not DFT, 7 runs (168 atoms): 155 to 1,189 s each on one shared H100.", "r²SCAN relaxation of the atoms and the volume, in our DFT code (168 atoms): 52 s on 16 vCPUs (AMD EPYC).", "r²SCAN relaxations that age the cell, in our DFT code, 2 runs (167 to 169 atoms): 152 to 1,215 s each on one H200.", "r²SCAN relaxation of the atoms and the volume, in our DFT code (168 atoms): 10 s on one H200.", "permittivities by perturbation theory, in r²SCAN and then DD-PBE0, in our DFT code (168 atoms): 173 s on one H200.", "single points in r²SCAN, TASK, HSE06, HISS, DD-PBE0, DD-RSH-CAM, with the search for lower states, in our DFT code (168 atoms): 200 s on one H200.", "G₀W₀ on r²SCAN, in our DFT code (168 atoms): 44 s on one H200.", "effective masses by perturbation theory, in r²SCAN, TASK and HSE06, in our DFT code (168 atoms): 23 s on one H200.", "r²SCAN relaxations that test the cell's ageing, in our DFT code (167 atoms): 84 s on one H200."]}